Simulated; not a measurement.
{"formula": "ScRu", "space_group": "Pm-3m", "property": "relaxed structure and ground state", "method": {"name": "PBEsol", "program": "dft", "in_general": "The crystal is relaxed with density functional theory in a plane-wave PAW code, using PBEsol, a GGA functional, with spin. DFT starts from a learned potential's guess (PET-MAD or PET-OMat) where that lies near the starting structure, and from the starting structure too where the guess goes far. A few collinear magnetic orders are tried wherever a moment survives, and the relaxation keeps the starting symmetry unless such an order lowers it. All this is at 0 K, for perfectly ordered crystals, without zero-point energy, spin–orbit coupling, a Hubbard U or long-range dispersion forces."}, "values": {"volume_Å3_per_atom": 15.88, "density_g_per_cm3": 7.64, "formation_energy_eV_per_atom": -0.494, "band_gap_eV": 0.0, "magnetic_order": "none"}, "structure": {"cell": {"a": 3.167}, "sites": [["Sc", "1a", 0, 0, 0], ["Ru", "1b", 0.5, 0.5, 0.5]], "relaxed_in": "PBEsol", "starting_structure": "a measured one from the Crystallography Open Database", "before_relaxation": {"space_group": "Pm-3m", "cell": {"a": 3.203}, "sites": [["Sc", "1a", 0, 0, 0], ["Ru", "1b", 0.5, 0.5, 0.5]]}}, "measured": ["Measured at an unlisted temperature: a = 3.203 Å (Transactions of the Metallurgical Society of AIME 224, 1082, 1962; COD 1523180). The relaxed volume is 3.3% smaller."], "notes_on_the_results": {"notes": ["Relaxed ScRu: space group Pm-3m, 2 atoms in the primitive cell, 15.88 Å³ per atom, 7.64 g/cm³", "Neighbours: Sc has 8 Ru at 2.74 Å and 6 Sc at 3.17 Å. Ru has 8 Sc at 2.74 Å and 6 Ru at 3.17 Å.", "Formation energy: −0.494 eV per atom, from hcp Sc (space group P6_3/mmc) and hcp Ru (space group P6_3/mmc).", "Magnetism: no moments. No lower state came from starting with parallel or opposed spins.", "Band gap (PBEsol): none, so it is a metal. The density of states at the Fermi level, averaged over about 0.1 eV, is 0.95 per eV per atom."]}, "run_times": {"this_calculation": ["PBEsol single point, 13 runs: from 1 s (2 atoms, 256 k-points, spin-polarised) to 20 s (4 atoms, 1,024 k-points, spin-polarised, light settings) on 4 vCPUs (Intel Xeon), summing to 79 s.", "PBEsol relaxation, 2 runs (2 atoms): 6 s (2,916 k-points, 5 steps) and 9 s (6,912 k-points, 4 steps) on 4 vCPUs (Intel Xeon).", "PBEsol single point with band energies (2 atoms, 1,372 k-points, bands at 231 k-points): 2 s on 4 vCPUs (Intel Xeon).", "Together these used 6.4 vCPU-minutes."]}}